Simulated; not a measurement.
{"formula": "Ti12CoGa3", "space_group": "Pmm2", "property": "altermagnetism and spin splitting", "method": {"name": "r²SCAN", "program": "dft", "known_error": "Its classing of a given order agreed with a second analysis for all 137 antiferromagnets in our tests, so it is as sure as the calculated order and structure."}, "notes": ["In the calculated order, spins are opposed in all of the Co–Co pairs at 3.97 Å and in none at 4.06 Å. The real crystal's pattern can be another.", "The remaining notes are on the crystal's structure and ground state.", "r²SCAN puts the magnetic metals Cr, Fe and Co too low in energy beside many of their compounds, so one that has been made can seem unstable, most of all where that element is among its competing phases.", "r²SCAN can give a metal moments that are too large, or that the real one lacks, and can choose the wrong order."], "caution": "The crystal's structure or ground state is in some doubt; see the notes after the results.", "values": {"is_altermagnet": false, "largest_spin_moment_within_a_sphere_μB": 1.48}, "structure": {"cell": {"a": 4.06, "b": 15.834, "c": 3.971}, "sites": [["Ti", "1a", 0, 0, 0], ["Ti", "1b", 0, 0.5, 0.0359], ["Ti", "2g", 0, 0.1198, 0.5272], ["Ti", "2g", 0, 0.2453, 0.0346], ["Ti", "2g", 0, 0.373, 0.5349], ["Ti", "2h", 0.5, 0.1173, 0.0394], ["Ti", "2h", 0.5, 0.3736, 0.035], ["Co", "1c", 0.5, 0, 0.5046], ["Ga", "1d", 0.5, 0.5, 0.5353], ["Ga", "2h", 0.5, 0.245, 0.535]], "relaxed_in": "r²SCAN", "starting_structure": "a calculated one from the Alexandria database"}, "ground_state": {"method": "r²SCAN", "program": "dft", "energy_above_hull_meV_per_atom": 74, "magnetic_order": "antiferromagnetic"}, "notes_on_the_results": {"notes": ["It isn't an altermagnet, since a translation takes one spin's atoms to the other's, which makes the two spins' bands the same at every k-point. None of the orders that were searched is one.", "The remaining notes are on the crystal's structure and ground state.", "The crystal's relaxation began in space group P4/mmm with 16 atoms in the primitive cell, and didn't keep that symmetry.", "Against the structure on which the magnetic orders were first compared, the lowest one's relaxation strains the crystal by up to 1.4% and shifts atoms by up to 0.12 Å."]}}